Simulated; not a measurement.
{"formula": "Zr2SeS3", "space_group": "Pmn2_1", "property": "effective masses", "method": {"name": "r²SCAN+rVV10 without spin–orbit coupling or phonons, as the bare bands' conductivity masses, averaged over each edge's carriers at 300 K", "program": "The DFT code and BoltzTraP2 26.3.1", "known_error": "In our tests against HSE06 with spin–orbit coupling, r²SCAN's mean masses were 8% off for the electrons of 12 semiconductors and 13% off for the holes of nine, which were mostly too light."}, "notes": ["The layers lie in the ab plane.", "A carrier's mass is the harmonic mean over directions.", "The distance to the next band is the least at one k-point, among the states within 0.1 eV of the edge.", "Values are capped at 50 mₑ. A heavier mass is only rough, and the interpolation's noise can make it far too light.", "Coordinates of k are in the reciprocal axes of the conventional cell."], "caution": "The crystal's structure or ground state is in some doubt; see the notes after the results.", "structure": {"cell": {"a": 3.703, "b": 6.414, "c": 12.077}, "sites": [["Zr", "2a", 0, 0.0809, 0], ["Zr", "2a", 0, 0.4149, 0.4979], ["Se", "2a", 0, 0.7504, 0.3647], ["S", "2a", 0, 0.0827, 0.6166], ["S", "2a", 0, 0.4153, 0.1155], ["S", "2a", 0, 0.7496, 0.8797]], "relaxed_in": "r²SCAN+rVV10", "starting_structure": "a calculated one from the Open Quantum Materials Database"}, "values": {"electron_mass_mₑ": 0.91, "electron_masses_by_direction_mₑ": {"along b": 0.48, "along a": 0.84, "along c": "over 50"}, "electron_mass_within_layers_mₑ": 0.61, "electron_density_of_states_mass_mₑ": 2.7, "effective_density_of_conduction_states_at_300_K_per_cm3": 1.1e+20, "conduction_bottom_at": "zone-boundary point k = (0.5, 0.5, 0)", "distance_to_the_next_conduction_band_eV": 0.0, "hole_mass_mₑ": 0.71, "hole_masses_by_direction_mₑ": {"along c": 0.5, "along a": 0.69, "along b": 1.3}, "hole_mass_within_layers_mₑ": 0.89, "hole_density_of_states_mass_mₑ": 1.5, "effective_density_of_valence_states_at_300_K_per_cm3": 4.4e+19, "valence_top_at": "Γ", "distance_to_the_next_valence_band_eV": 0.0}, "ground_state": {"method": "r²SCAN+rVV10", "program": "dft", "energy_above_hull_meV_per_atom": 6, "magnetic_order": "none"}, "notes_on_the_results": {"notes": ["Electrons, whose edge lies at the zone-boundary point k = (0.5, 0.5, 0): 0.48 mₑ along b, 0.84 along a and 61 along c, with a harmonic mean of 0.91. Within the layers the mass runs from 0.48 mₑ along b to 0.84 along a, with a harmonic mean of 0.61. Their density-of-states mass, with all bands and valleys, is 2.74 mₑ. Two bands meet at the edge, to within 5 meV.", "The remaining notes are on the crystal's structure and ground state.", "At its size, the gap in r²SCAN+rVV10 is typically 20 to 40% too narrow, by our tests, and can be under half the real one."]}, "run_times": {"this_property": ["r²SCAN+rVV10 single point with band energies, 6 runs (12 atoms, 30 k-points): from 9 s (bands at 45 k-points) to 30 s (bands at 252 k-points) on 16 vCPUs (AMD EPYC), summing to 2.3 min.", "r²SCAN+rVV10 single point with band energies (12 atoms, 30 k-points, bands at 1 k-point): 11 s on 4 vCPUs (AMD EPYC).", "BoltzTraP2, band interpolation and Boltzmann transport (12 atoms, 9 bands, 742 irreducible k-points): 17 s on 4 vCPUs (Intel Xeon).", "Together these used 38 vCPU-minutes."]}}